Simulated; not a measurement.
{"formula": "MgFe(CO3)2", "space_group": "P-1", "property": "lattice thermal conductivity", "of": {"temperature_K": 600}, "method": {"name": "the phonons' Boltzmann equation with three-phonon, four-phonon and isotope scattering but none by spins, and wave-like tunnelling between branches, on forces from r²SCAN+U", "program": "The DFT code, phono3py 4.13 and FourPhonon 1.3, with our own scripts for the force constants", "known_error": "In our test of r²SCAN near 300 K on 44 crystals that are bonded in three dimensions, it lay typically 13% above single crystals' measured values and 50% above polycrystals', and one in ten was off by a factor of 2. None of those was a metal or a magnet, or held hydrogen."}, "notes": ["The crystal is taken as perfectly ordered, and any mixing of its elements on one kind of site, as in a solid solution, would usually lower the conductivity, and greatly if their masses differ widely.", "The conductivity is a mean over directions, for the perfect lattice as it is at 0 K, whether or not that survives to this temperature.", "The force constants were fitted to the forces in 70 randomly displaced supercells, with Born charges found by perturbation theory with PBEsol+U, on the crystal as relaxed in that, with a U of 3.5 eV on Fe.", "The forces are those of the antiferromagnetic state that was calculated, at 0 K. Heat that the spins carry is left out, and so is their scattering of phonons. That scattering would lower the lattice's part, above all where the spins are disordered. In our test at 300 K, MnF₂, MnO and MnTe, and NiO and Fe₂O₃ with a U, came out at 0.7 to 1.4 times their measured conductivities, but Cr₂O₃ at 3.4 times.", "The strongest bonds set the cubic forces' share, which says little of a loosely held atom.", "The carriers' medians are weighted by the heat that each mode carries, and that of the free path needn't be the product of the other two. These medians follow whichever modes still carry the heat, so more scattering can raise them.", "Branches are counted from the lowest at each wavevector.", "The phonons' mesh has 1,089 wavevectors, and a listed mode's share of the heat is that of all its equivalent wavevectors together. The modes nearest Γ also stand for the longer waves that the mesh misses, so their shares, and those of the lowest frequencies, depend on the mesh. The four-phonon rates are sampled at random, so the lifetime and share of a mode that is scattered mostly that way can be far off.", "Tunnelling between branches is in the conductivity, and is left out of the shares of the heat and of the medians.", "An element's sites are numbered in the order in which the structure lists them.", "The heat capacity and the diffusivity too are the vibrations' alone.", "Wavevectors q are in the reciprocal axes of the conventional cell.", "The remaining notes are on the crystal's structure and ground state.", "The crystal's structure is within 0.1 Å of space group R-3.", "In our tests on oxides, the gap in r²SCAN with a U missed measured ones by 0.5 eV on average, and was about as often too wide as too narrow.", "r²SCAN+U can choose the wrong magnetic order, or give one to a crystal that really has none.", "With a U, an order of the d orbitals can distort a crystal far more than it really does."], "caution": "Some of these results are doubtful; see the notes after them.", "values": {"conductivity_W_per_m_K": 4.7, "conductivity_by_axis_W_per_m_K": {"a": 5.1, "b": 4.9, "c": 4.5}, "principal_conductivities_W_per_m_K": [4.2, 4.9, 5.2], "isotopically_pure_conductivity_W_per_m_K": 4.8, "conductivity_in_100_nm_grains_W_per_m_K": 4.2, "conductivity_by_axis_within_one_100_nm_grain_W_per_m_K": {"a": 4.6, "b": 4.4, "c": 3.9}, "frequency_below_which_heat_is_carried_in_100_nm_grains_cm-1": {"50%": 126, "90%": 276}, "percent_of_heat_by_the_lowest_three_branches_in_100_nm_grains": 66, "lattice_thermal_diffusivity_mm2_per_s": 1.3, "isochoric_heat_capacity_MJ_per_m3_K": 3.57, "heat_carriers": {"median_free_path_nm": 6.9, "median_speed_km_per_s": 3.5, "median_lifetime_ps": 1.9, "percent_of_heat_capacity_that_carries_half_the_heat": 2.4}, "frequency_below_which_heat_is_carried_cm-1": {"50%": 120, "90%": 268}, "percent_of_heat_by_frequency_cm-1": {"0 to 50": 13, "50 to 100": 27, "100 to 150": 26, "150 to 200": 11, "200 to 250": 10, "250 to 300": 7, "300 to 350": 2, "over 350": 4}, "percent_of_heat_by_branch": {"1": 25, "2": 23, "3": 22, "4": 4, "5": 3, "6": 3, "7 to 30": 21}, "modes_that_carry_the_most_heat": [{"branch": 3, "at": "q = (0, 0, 1/9)", "equivalent_wavevectors": 2, "frequency_cm-1": 48, "speed_km_per_s": 6.5, "lifetime_ps": 19, "percent_of_heat": 2.7}, {"branch": 3, "at": "q = (1/11, 0, 0)", "equivalent_wavevectors": 2, "frequency_cm-1": 64, "speed_km_per_s": 7.7, "lifetime_ps": 6.2, "percent_of_heat": 1.2}, {"branch": 2, "at": "q = (1/11, 0, −1/9)", "equivalent_wavevectors": 2, "frequency_cm-1": 34, "speed_km_per_s": 4.2, "lifetime_ps": 19, "percent_of_heat": 1.2}, {"branch": 3, "at": "q = (−1/11, 1/11, 1/9)", "equivalent_wavevectors": 2, "frequency_cm-1": 68, "speed_km_per_s": 7.4, "lifetime_ps": 6.7, "percent_of_heat": 1.2}, {"branch": 3, "at": "q = (1/11, −1/11, 0)", "equivalent_wavevectors": 2, "frequency_cm-1": 65, "speed_km_per_s": 8.2, "lifetime_ps": 4.1, "percent_of_heat": 0.9}, {"branch": 3, "at": "q = (0, 1/11, −1/9)", "equivalent_wavevectors": 2, "frequency_cm-1": 65, "speed_km_per_s": 7.2, "lifetime_ps": 5.3, "percent_of_heat": 0.9}, {"branch": 2, "at": "q = (1/11, −1/11, 0)", "equivalent_wavevectors": 2, "frequency_cm-1": 31, "speed_km_per_s": 4.6, "lifetime_ps": 12, "percent_of_heat": 0.9}, {"branch": 3, "at": "q = (0, 1/11, 0)", "equivalent_wavevectors": 2, "frequency_cm-1": 64, "speed_km_per_s": 8.1, "lifetime_ps": 3.8, "percent_of_heat": 0.8}], "heat_capacity_weighted_anharmonic_linewidth_percent_of_frequency": 3.0, "cubic_forces_at_classical_thermal_displacements_percent_of_harmonic": 18, "four_phonon_percent_of_heat_carrying_phonons_scattering": 16, "tunnelling_percent_of_conductivity": 12}, "structure": {"cell": {"a": 4.648, "b": 4.678, "c": 5.712, "alpha": 90.54, "beta": 113.68, "gamma": 119.73}, "sites": [["Mg", "1a", 0, 0, 0], ["Fe", "1g", 0, 0.5, 0.5], ["C", "2i", 0.496, 0.7484, 0.2454], ["O", "2i", 0.2249, 0.2449, 0.7552], ["O", "2i", 0.2246, 0.4709, 0.2464], ["O", "2i", 0.4863, 0.0179, 0.2447]], "relaxed_in": "r²SCAN+U (U = 2.5 eV on Fe)", "starting_structure": "a calculated one from the Materials Project"}, "ground_state": {"method": "r²SCAN+U", "program": "dft", "energy_above_hull_meV_per_atom": 0, "magnetic_order": "antiferromagnetic", "kind_of_order_is_decided_in_this_method": false}, "notes_on_the_results": {"notes": ["Those differ slightly, which adds to the error of any difference between the runs, and can by itself fail a check.", "The direction of the lowest principal value lies 10° from the normal to a and b.", "The conductivity would be 24% higher without four-phonon scattering, and 2% higher in the relaxation-time approximation.", "Our own correction for the longest sound waves, which phono3py's mesh samples poorly, gives 8% of the conductivity.", "The grains' walls are taken to scatter every phonon. The conductivity in grains includes 0.55 W/(m K) of tunnelling, which was calculated again with the walls' scattering added to the modes' widths. The values by axis within one grain include tunnelling.", "Tunnelling isn't calculated again for the mean values without four-phonon scattering and with one isotope of each element, but is held at 0.55 W/(m K).", "By the fitted force constants, the lowest optical mode at Γ is 193 cm⁻¹, with 54% of its kinetic energy on O (40% on O3 and 12% on O2) and 39% on Fe; and the lowest mode of the waves that double the cell, at q = (0, 0, 1/2), is 104 cm⁻¹, moving the atoms mostly along b, with 65% of its kinetic energy on O (22% on O2 and 22% on O3), 19% on Mg and 15% on C. A mode can be low because its atoms are heavy, so these shares needn't show which atom is held most loosely.", "A separate calculation of its harmonic spectrum, by frozen waves, found no imaginary mode at its own wavevectors.", "The remaining notes are on the crystal's structure and ground state.", "The crystal's relaxation began in space group R-3 with 10 atoms in the primitive cell, and didn't keep that symmetry.", "The magnetic order is undecided, since the lowest states are too close to rank with confidence.", "The gap depends on the order: in r²SCAN+U and on the same k-points, another state, with a net moment of 4.0 μB per formula unit, has a gap that is 0.20 eV narrower."]}, "run_times": {"this_property": ["Drawing of randomly displaced supercells: 2 s on 4 vCPUs (AMD EPYC).", "r²SCAN+U single point, 64 runs (spin-polarised): from 32 s (60 atoms, 6 k-points) to 4.8 min (100 atoms, 2×2×2 k-mesh) on 16 vCPUs (AMD EPYC), summing to 2.0 h.", "r²SCAN+U single point, 8 runs (spin-polarised): from 14 min (80 atoms, 6 k-points) to 34 min (100 atoms, 6 k-points) on 16 vCPUs (AMD EPYC), summing to 3.3 h.", "r²SCAN+U single point, 2 runs (100 atoms, 2×2×2 k-mesh, spin-polarised): 17 to 24 min each on 32 vCPUs (AMD EPYC).", "r²SCAN+U single point, with its SCF unconverged, 2 runs (100 atoms, 2×2×2 k-mesh, spin-polarised): 10 to 11 min each on 16 vCPUs (AMD EPYC).", "PBEsol+U single point, 4 runs (20 atoms, spin-polarised): from 9 s (30 k-points, light settings) to 23 s (60 k-points) on 4 vCPUs (AMD EPYC), summing to 61 s.", "PBEsol+U single point (20 atoms, 216 k-points, spin-polarised): 20 s on 16 vCPUs (AMD EPYC).", "PBEsol+U search for the lowest filling of the orbitals, 2 runs (20 atoms, 18 k-points, spin-polarised, light settings): 7 to 35 s each on 4 vCPUs (AMD EPYC).", "PBEsol+U relaxation (20 atoms, 60 k-points, spin-polarised, 6 steps): 15 s on 16 vCPUs (AMD EPYC).", "PBEsol+U single point with band energies, 3 runs (20 atoms, 216 k-points, spin-polarised): from 18 s (bands at 39 k-points) to 27 s (bands at 197 k-points) on 16 vCPUs (AMD EPYC), summing to 63 s.", "PBEsol+U DFPT permittivity and Born charges with their ground state (20 atoms, 60 k-points, further k-points of its own for the field's response, spin-polarised): 65 s on 16 vCPUs (AMD EPYC).", "phono3py and FourPhonon, phonon Boltzmann transport with three-phonon scattering and randomly sampled four-phonon processes, after a fit of force constants to given forces (10 atoms, 1,089 three-phonon q-points): 15 min on 16 vCPUs (AMD EPYC).", "Together these used 117 vCPU-hours."]}}